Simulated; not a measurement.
{"formula": "HfAuZn", "space_group": "P6_3/mmc", "property": "Bader charges", "method": {"name": "r²SCAN, with Bader's analysis of the density", "program": "our DFT code", "known_error": "In our tests on over 100 crystals, our DFT code's and VASP's mean charges of an element differed by 0.01 e in the median, and by about 0.3 e at most, in perchlorates, where our DFT code's match a calculation with all the electrons."}, "notes": ["A Bader charge is not an oxidation state: in a salt it's usually smaller, and in an alloy it also counts how the atoms share the space.", "Our own script averages the atoms' charges, and gives any maximum of the density on a bond between two like atoms of a non-metal or metalloid to those atoms.", "Electrons between the atoms, as in an electride, count as an atom's unless the density has a maximum there.", "The values leave out spin–orbit coupling."], "caution": "The crystal's structure or ground state is in some doubt; see the notes after the results.", "values": {"mean_charges_e": {"Hf": 1.76, "Au": -1.7, "Zn": -0.07}, "mean_basin_volumes_Å3": {"Hf": 13.6, "Au": 24.6, "Zn": 15.5}}, "structure": {"cell": {"a": 4.682, "c": 5.652}, "sites": [["Hf", "2c", "1/3", "2/3", 0.25], ["Au", "2d", "1/3", "2/3", 0.75], ["Zn", "2a", 0, 0, 0]], "relaxed_in": "r²SCAN", "starting_structure": "a calculated one, made by putting other elements into a structure from the Materials Project or the Crystallography Open Database and relaxing it with the learned potential PET-OMat"}, "ground_state": {"method": "r²SCAN", "program": "our DFT code", "energy_above_hull_meV_per_atom": 57, "magnetic_order": "none"}, "notes_on_the_results": {"notes": ["The remaining notes are on the crystal's structure and ground state.", "The crystal's relaxation moved far from the starting structure.", "The crystal's relaxation began in space group Cmcm with 6 atoms in the primitive cell, and ended within 0.03 Å of the higher symmetry of space group P6_3/mmc.", "The crystal lies 57 meV per atom above another structure of this formula, one from OQMD in space group P-62m."]}, "run_times": {"this_property": ["Our DFT code, r²SCAN single point with Bader charges (6 atoms, 864 k-points): 53 s on 4 vCPUs (Intel Xeon)."]}}